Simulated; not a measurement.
{"formula": "Sr4Ge5Si2", "space_group": "P2/m", "property": "plasma frequency and Fermi velocity", "method": {"name": "r²SCAN", "program": "The DFT code and BoltzTraP2 26.3.1", "known_error": "In our tests on 28 metals, its plasma frequencies missed the measured ones by 13% in the median and were mostly too high, most of all in the magnets Fe and FeSn, at 1.7 and 2.6 times the measured."}, "notes": ["BoltzTraP2 interpolated the bands from 4374 irreducible k-points. The sums over the Fermi surface are at 300 K, without spin–orbit coupling. The plasma frequency is Drude's, unscreened. All electrons are taken to have one mean free path λ, which isn't calculated. Correlations that make electrons heavier are left out."], "values": {"plasma_frequency_eV": 3.0, "rms_fermi_velocity_1e5_m_per_s": 4.38, "resistivity_times_mean_free_path_1e-16_ohm_m2": 26.9, "lowest_plasma_frequency_eV": 2.67, "highest_plasma_frequency_eV": 3.45, "resistivity_times_mean_free_path_along_best_axis_1e-16_ohm_m2": 21.7, "resistivity_times_mean_free_path_along_worst_axis_1e-16_ohm_m2": 32.3}, "structure": {"cell": {"a": 7.244, "b": 4.717, "c": 8.135, "beta": 91.74}, "sites": [["Sr", "2m", 0.2343, 0, 0.3667], ["Sr", "2m", 0.2695, 0, 0.8686], ["Ge", "1b", 0, 0.5, 0], ["Ge", "2n", 0.0851, 0.5, 0.643], ["Ge", "2n", 0.389, 0.5, 0.1209], ["Si", "2n", 0.42, 0.5, 0.6226]], "relaxed_in": "r²SCAN", "starting_structure": "a calculated one from the Alexandria database"}, "ground_state": {"method": "r²SCAN", "program": "dft", "energy_above_hull_meV_per_atom": 56, "magnetic_order": "none"}, "notes_on_the_results": {"notes": ["The plasma frequency is 3.45 eV at 9° from the normal to the ab plane, 2.83 along b and 2.67 at 9° from a, with a root mean square of 3.00. On their own k-mesh, these sums have 0.45 states per eV and atom at the Fermi level.", "The resistivity times λ is 21.7 × 10⁻¹⁶ Ω m² at 3° from the normal to the ab plane, 28.7 along b and 32.3 at 3° from a, with a harmonic mean of 26.9."]}, "run_times": {"this_property": ["r²SCAN single point with band energies, 10 runs (11 atoms, 168 k-points): from 7 s (bands at 84 k-points) to 1.8 min (bands at 2,187 k-points) on 16 vCPUs, summing to 5.3 min.", "BoltzTraP2, band interpolation and Boltzmann transport, 4 runs (11 atoms, 5 bands): from 3 s (84 irreducible k-points) to 10 s (1,533 irreducible k-points) on 4 vCPUs (Intel Xeon), summing to 20 s.", "BoltzTraP2, band interpolation and Boltzmann transport (11 atoms, 5 bands, 4,374 irreducible k-points): 45 s on 32 vCPUs (AMD EPYC).", "Together these used 1.8 vCPU-hours."]}}